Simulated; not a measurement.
{"material": "Rh(001) on Bi₂O₃(010) (bismite structure)", "family": "metal films on oxides and halides", "design": {"metal": "Rh(001)", "substrate": "Bi2O3(010)"}, "interface": "Rh(001) on Bi₂O₃(010) (bismite structure)", "metal_structure": "fcc", "model": "A clean film on a clean face, at 0 K. It is strained to a common cell with at least six of its atoms to a layer, and never to a smaller one or a multiple of that, even where the two lattices match, so it usually meets the face at many different sites. The work of adhesion is the work to part them, or twice the metal's surface energy if that is less. The contact angle follows from it by the Young–Dupré equation.", "method": "r²SCAN+rVV10 with PAW at 450 eV, in the DFT code. The learned potential PET-MAD searched for the face's reconstruction and the film's placing, and DFT relaxed the lowest that it found, with the ceramic's lower half held and the film's outer layers rigid. There is no dipole correction. Each material's crystal and surface energy, and an insulator's band edges, were calculated once beforehand, and aren't among this design's timed runs.", "check_against_measurements": {"summary": "The work of adhesion was compared with published wetting, mostly read at second hand (Harding 1970, Ogino 1973, Li 1992, Gladkikh 2015, and others). Nearly all is of liquid drops, whose works were divided by 0.78, the median ratio of the liquids' measured tensions to the calculated surface energies. On 46 pairs, changes were 0.73 J/m² off, against 0.84 for predicting none, but changes of substrate alone were no better than predicting none, and Fe, Co and Ni on silica came out about 1 J/m² too low. So the least change is supported only for a change of metal. A single contact angle, fitted to all pairs, does better, at 0.60. Pairs that reacted in the laboratory were left out, though some are allowed here, such as Ti on MgO. The angle was not scored, and the height and the barrier are unchecked. Three pairs that were found later, on Y₂O₃ and BaTiO₃, were missed by 0.4 to 0.6 J/m², and leave those figures nearly as they are. Only 16 of the listed crystals were compared, so the rest are unchecked, as are films of Sb, Bi and compounds.", "properties": {"work of adhesion": {"bar": "missed, with an error in a change of 0.73 J/m² where at most 0.45 was allowed, and 73% of signs right where 80% were needed", "least_change_taken_as_resolved": "0.8 J/m²"}}, "failed": {"a work of adhesion's change between two substrates": "an error in a change of 0.68 J/m², against a bar of 0.45 and 0.60 for predicting no change"}}, "known_limit": "The work to part is the strained film's, while the metal's surface energy is the unstrained one. The contact angle, the cap on the work of adhesion and any interface energy therefore mix the two, and may be biased where the strain changes the film's area by over 5%, as it does in this cell. The size of that bias wasn't calculated.", "warnings": ["There is no spin–orbit coupling, which weakens the bonds of metallic bismuth, and lowers the conduction edge of a compound of lead or bismuth."], "work_of_adhesion_J_per_m2": 1.43, "work_to_part_J_per_m2": 1.43, "work_to_part_before_sides_relax_J_per_m2": 2.54, "work_to_part_by_PET_MAD_J_per_m2": 0.82, "given_back_as_sides_relax_J_per_m2": {"film": 0.11, "ceramic": 1.0}, "contact_angle_degrees": 122, "metal_surface_energy_J_per_m2": 3.08, "ceramic_surface_energy_mean_of_both_faces_J_per_m2": 0.48, "first_layer_above_highest_ceramic_atom_angstrom": 1.45, "first_layer_to_nearest_ceramic_atom": {"Rh–O": {"least_angstrom": 1.96, "mean_angstrom": 2.92, "film_atoms": 16, "film_atoms_near_the_least": 6, "near_means_within_angstrom": 0.35}, "Rh–Bi": {"least_angstrom": 2.51, "mean_angstrom": 3.05, "film_atoms": 16, "film_atoms_near_the_least": 7, "near_means_within_angstrom": 0.35}}, "in_the_top_angstrom_of_a_cell_of_the_bare_face": "1 O and 1 Bi", "area_angstrom2": 120.7, "film_principal_strains": [0.0377, 0.0134], "angle_as_laid_between_film_shortest_in_plane_bond_and_face_shortest_repeat_degrees": 38.2, "k_mesh": [3, 3, 1], "electron_barrier_with_HSE06_edges_eV": 1.44, "ceramic_HSE06_gap_on_its_mesh_eV": 3.32, "barrier_range_over_the_middle_atoms_eV": 0.3, "barrier_definition": "The bulk's HSE06 conduction edge, lined up on the electrostatic potential at the slab's middle atoms, less the slab's r²SCAN+rVV10 Fermi level. The range is the span of those atoms' line-ups. That span is between single sites of a thin, relaxed slab, and isn't the mean's error. In 173 test designs the innermost atoms alone moved the mean by at most about 0.25 eV.", "bulk_HSE06_and_r2SCAN_edges_seconds_on_16_CPUs": 382, "crystals": ["Bi₂O₃ is indexed in P21/c, with a = 5.855 Å, b = 8.078 Å, c = 7.450 Å, β = 112.7°, as DFT relaxed it. It started from the Crystallography Open Database's entry 1526458, which PET-MAD relaxed first."], "structure_relaxed_by_PET_MAD": {"cell_angstrom": [[-9.71, 5.402, 0.0], [-2.931, -10.803, 0.0], [0.0, 0.0, 33.82]], "elements": ["O", "O", "O", "Bi", "Bi", "Bi", "O", "O", "O", "Bi", "Bi", "Bi", "O", "O", "O", "O", "O", "O", "Bi", "Bi", "Bi", "O", "O", "O", "Bi", "Bi", "Bi", "O", "O", "O", "O", "O", "O", "Bi", "Bi", "Bi", "O", "O", "O", "Bi", "Bi", "Bi", "O", "O", "O", "O", "O", "O", "Bi", "Bi", "Bi", "O", "O", "O", "Bi", "Bi", "Bi", "O", "O", "O", "O", "O", "O", "Bi", "Bi", "Bi", "O", "O", "O", "Bi", "Bi", "Bi", "O", "O", "O", "O", "O", "O", "Bi", "Bi", "Bi", "O", "O", "O", "Bi", "Bi", "Bi", "O", "O", "O", "O", "O", "O", "Bi", "Bi", "Bi", "O", "O", "O", "Bi", "Bi", "Bi", "O", "O", "O", "O", "O", "O", "Bi", "Bi", "Bi", "O", "O", "O", "Bi", "Bi", "Bi", "O", "O", "O", "Rh", "Rh", "Rh", "Rh", "Rh", "Rh", "Rh", "Rh", "Rh", "Rh", "Rh", "Rh", "Rh", "Rh", "Rh", "Rh", "Rh", "Rh", "Rh", "Rh", "Rh", "Rh", "Rh", "Rh", "Rh", "Rh", "Rh", "Rh", "Rh", "Rh", "Rh", "Rh", "Rh", "Rh", "Rh", "Rh", "Rh", "Rh", "Rh", "Rh", "Rh", "Rh", "Rh", "Rh", "Rh", "Rh", "Rh", "Rh", "Rh", "Rh", "Rh", "Rh", "Rh", "Rh", "Rh", "Rh", "Rh", "Rh", "Rh", "Rh", "Rh", "Rh", "Rh", "Rh"], "positions_angstrom": [[-8.402, -1.35, 5.5], [-6.143, -6.751, 5.5], [-0.952, -1.35, 5.5], [-10.019, -0.028, 5.571], [-7.759, -5.429, 5.571], [-2.568, -0.028, 5.571], [-6.699, -3.904, 6.56], [-4.439, -9.305, 6.56], [-8.958, 1.498, 6.56], [-11.932, -2.929, 6.684], [-6.741, 2.473, 6.684], [-4.482, -2.929, 6.684], [-9.505, -4.035, 6.834], [-4.314, 1.366, 6.834], [-2.055, -4.035, 6.834], [-10.586, -1.137, 7.316], [-8.327, -6.538, 7.316], [-3.136, -1.137, 7.316], [-8.014, -2.336, 7.325], [-5.754, -7.738, 7.325], [-10.273, 3.065, 7.325], [-3.58, -6.848, 7.411], [-8.098, 3.955, 7.411], [-5.839, -1.447, 7.411], [-9.928, -5.247, 8.508], [-4.737, 0.155, 8.508], [-2.478, -5.247, 8.508], [-11.755, -3.868, 8.543], [-6.564, 1.534, 8.543], [-4.305, -3.868, 8.543], [-7.99, -3.952, 9.518], [-2.799, 1.45, 9.518], [-10.25, 1.45, 9.518], [-6.274, -5.293, 9.622], [-1.083, 0.109, 9.622], [-8.533, 0.109, 9.622], [-9.65, -1.435, 10.712], [-7.391, -6.836, 10.712], [-2.2, -1.435, 10.712], [-11.834, -2.463, 10.757], [-6.643, 2.938, 10.757], [-4.384, -2.463, 10.757], [-4.593, -6.67, 10.879], [-9.112, 4.134, 10.879], [-6.852, -1.268, 10.879], [-5.786, -4.162, 11.366], [-3.527, -9.563, 11.366], [-8.046, 1.24, 11.366], [-8.305, -2.944, 11.454], [-6.046, -8.346, 11.454], [-0.855, -2.944, 11.454], [-10.474, -3.975, 11.466], [-5.283, 1.427, 11.466], [-3.024, -3.975, 11.466], [-4.128, -5.523, 12.61], [-11.579, -5.523, 12.61], [-6.388, -0.121, 12.61], [-2.39, -6.896, 12.72], [-9.84, -6.896, 12.72], [-4.65, -1.495, 12.72], [-8.428, -1.501, 13.638], [-6.174, -6.907, 13.634], [-0.972, -1.512, 13.618], [-10.144, -0.122, 13.71], [-7.898, -5.535, 13.729], [-2.695, -0.132, 13.704], [-6.767, -3.982, 14.837], [-4.485, -9.404, 14.836], [-9.037, 1.407, 14.884], [-2.338, -8.291, 14.889], [-6.891, 2.506, 14.884], [-4.622, -2.898, 14.848], [-9.598, -4.127, 15.011], [-4.389, 1.262, 14.975], [-2.149, -4.126, 14.99], [-10.637, -1.204, 15.478], [-8.394, -6.616, 15.507], [-3.181, -1.237, 15.464], [-8.106, -2.476, 15.563], [-5.837, -7.906, 15.538], [-10.394, 2.943, 15.552], [-3.748, -6.785, 15.538], [-8.283, 4.002, 15.553], [-5.996, -1.388, 15.536], [-10.063, -5.255, 16.752], [-4.864, 0.138, 16.722], [-2.622, -5.256, 16.72], [-11.758, -3.671, 16.949], [-6.597, 1.613, 16.902], [-4.341, -3.789, 16.892], [-8.118, -4.161, 17.739], [-2.848, 1.316, 17.795], [-10.398, 1.361, 17.81], [-6.352, -5.49, 17.735], [-1.106, -0.008, 17.819], [-8.642, 0.076, 17.66], [-9.64, -1.629, 18.683], [-7.413, -7.046, 18.859], [-2.238, -1.565, 18.895], [-11.716, -2.404, 18.943], [-6.568, 2.848, 19.013], [-4.345, -2.524, 18.874], [-4.723, -6.75, 19.052], [-9.237, 4.036, 19.13], [-6.932, -1.451, 18.811], [-5.934, -4.215, 19.406], [-3.562, -9.569, 19.5], [-8.108, 1.101, 19.458], [-8.314, -3.101, 19.645], [-5.999, -8.513, 19.737], [-10.632, 2.336, 19.791], [-10.48, -4.101, 19.452], [-5.274, 1.174, 19.453], [-3.124, -4.124, 19.558], [-4.58, -5.36, 20.749], [-11.755, -5.322, 20.7], [-6.595, -0.204, 20.496], [-1.562, -7.262, 21.264], [-9.442, -7.68, 21.276], [-4.927, -2.049, 21.146], [-9.286, -4.403, 22.784], [-7.981, -2.048, 22.766], [-6.665, 0.35, 22.967], [-8.171, -8.151, 22.718], [-6.866, -5.749, 22.76], [-5.561, -3.356, 22.64], [-4.183, -1.008, 22.726], [-5.818, -9.46, 22.782], [-4.492, -7.153, 22.825], [-3.07, -4.715, 22.867], [-1.756, -2.39, 22.801], [-3.466, -10.83, 22.889], [-2.078, -8.498, 22.714], [-10.428, -0.71, 22.667], [-9.105, 1.632, 22.785], [-10.637, -6.833, 22.67], [-11.179, -4.931, 24.532], [-9.863, -2.573, 24.582], [-8.608, -0.222, 24.574], [-7.204, 2.193, 24.626], [-8.769, -6.254, 24.584], [-7.39, -3.894, 24.549], [-6.093, -1.55, 24.618], [-4.727, 0.835, 24.581], [-6.385, -7.611, 24.574], [-5.033, -5.215, 24.558], [-3.668, -2.876, 24.599], [-2.392, -0.531, 24.579], [-3.902, -8.954, 24.602], [-2.595, -6.598, 24.613], [-1.2, -4.265, 24.582], [0.139, -1.895, 24.577], [-9.319, -4.409, 26.426], [-7.979, -2.046, 26.426], [-6.64, 0.317, 26.426], [-8.231, -8.123, 26.426], [-6.892, -5.76, 26.426], [-5.552, -3.396, 26.426], [-4.212, -1.033, 26.426], [-5.804, -9.473, 26.426], [-4.464, -7.11, 26.426], [-3.124, -4.747, 26.426], [-1.785, -2.384, 26.426], [-3.376, -10.824, 26.426], [-2.037, -8.46, 26.426], [-10.407, -0.696, 26.426], [-9.067, 1.668, 26.426], [-10.659, -6.772, 26.426], [-11.202, -4.916, 28.32], [-9.863, -2.552, 28.32], [-8.523, -0.189, 28.32], [-7.183, 2.174, 28.32], [-8.775, -6.266, 28.32], [-7.435, -3.903, 28.32], [-6.096, -1.54, 28.32], [-4.756, 0.824, 28.32], [-6.348, -7.616, 28.32], [-5.008, -5.253, 28.32], [-3.668, -2.89, 28.32], [-2.328, -0.527, 28.32], [-3.92, -8.967, 28.32], [-2.58, -6.604, 28.32], [-1.241, -4.24, 28.32], [0.099, -1.877, 28.32]]}, "structure_relaxed_by_DFT": {"cell_angstrom": [[-9.71, 5.402, 0.0], [-2.931, -10.803, 0.0], [0.0, 0.0, 33.82]], "elements": ["O", "O", "O", "Bi", "Bi", "Bi", "O", "O", "O", "Bi", "Bi", "Bi", "O", "O", "O", "O", "O", "O", "Bi", "Bi", "Bi", "O", "O", "O", "Bi", "Bi", "Bi", "O", "O", "O", "O", "O", "O", "Bi", "Bi", "Bi", "O", "O", "O", "Bi", "Bi", "Bi", "O", "O", "O", "O", "O", "O", "Bi", "Bi", "Bi", "O", "O", "O", "Bi", "Bi", "Bi", "O", "O", "O", "O", "O", "O", "Bi", "Bi", "Bi", "O", "O", "O", "Bi", "Bi", "Bi", "O", "O", "O", "O", "O", "O", "Bi", "Bi", "Bi", "O", "O", "O", "Bi", "Bi", "Bi", "O", "O", "O", "O", "O", "O", "Bi", "Bi", "Bi", "O", "O", "O", "Bi", "Bi", "Bi", "O", "O", "O", "O", "O", "O", "Bi", "Bi", "Bi", "O", "O", "O", "Bi", "Bi", "Bi", "O", "O", "O", "Rh", "Rh", "Rh", "Rh", "Rh", "Rh", "Rh", "Rh", "Rh", "Rh", "Rh", "Rh", "Rh", "Rh", "Rh", "Rh", "Rh", "Rh", "Rh", "Rh", "Rh", "Rh", "Rh", "Rh", "Rh", "Rh", "Rh", "Rh", "Rh", "Rh", "Rh", "Rh", "Rh", "Rh", "Rh", "Rh", "Rh", "Rh", "Rh", "Rh", "Rh", "Rh", "Rh", "Rh", "Rh", "Rh", "Rh", "Rh", "Rh", "Rh", "Rh", "Rh", "Rh", "Rh", "Rh", "Rh", "Rh", "Rh", "Rh", "Rh", "Rh", "Rh", "Rh", "Rh"], "positions_angstrom": [[-8.402, -1.35, 5.5], [-6.143, -6.751, 5.5], [-0.952, -1.35, 5.5], [-10.019, -0.028, 5.571], [-7.759, -5.429, 5.571], [-2.568, -0.028, 5.571], [-6.699, -3.904, 6.56], [-4.439, -9.305, 6.56], [-8.958, 1.498, 6.56], [-11.932, -2.929, 6.684], [-6.741, 2.473, 6.684], [-4.482, -2.929, 6.684], [-9.505, -4.035, 6.834], [-4.314, 1.366, 6.834], [-2.055, -4.035, 6.834], [-10.586, -1.137, 7.316], [-8.327, -6.538, 7.316], [-3.136, -1.137, 7.316], [-8.014, -2.336, 7.325], [-5.754, -7.738, 7.325], [-10.273, 3.065, 7.325], [-3.58, -6.848, 7.411], [-8.098, 3.955, 7.411], [-5.839, -1.447, 7.411], [-9.928, -5.247, 8.508], [-4.737, 0.155, 8.508], [-2.478, -5.247, 8.508], [-11.755, -3.868, 8.543], [-6.564, 1.534, 8.543], [-4.305, -3.868, 8.543], [-7.99, -3.952, 9.518], [-2.799, 1.45, 9.518], [-10.25, 1.45, 9.518], [-6.274, -5.293, 9.622], [-1.083, 0.109, 9.622], [-8.533, 0.109, 9.622], [-9.65, -1.435, 10.712], [-7.391, -6.836, 10.712], [-2.2, -1.435, 10.712], [-11.834, -2.463, 10.757], [-6.643, 2.938, 10.757], [-4.384, -2.463, 10.757], [-4.593, -6.67, 10.879], [-9.112, 4.134, 10.879], [-6.852, -1.268, 10.879], [-5.786, -4.162, 11.366], [-3.527, -9.563, 11.366], [-8.046, 1.24, 11.366], [-8.305, -2.944, 11.454], [-6.046, -8.346, 11.454], [-0.855, -2.944, 11.454], [-10.474, -3.975, 11.466], [-5.283, 1.427, 11.466], [-3.024, -3.975, 11.466], [-4.128, -5.523, 12.61], [-11.579, -5.523, 12.61], [-6.388, -0.121, 12.61], [-2.39, -6.896, 12.72], [-9.84, -6.896, 12.72], [-4.65, -1.495, 12.72], [-8.41, -1.518, 13.613], [-6.165, -6.92, 13.606], [-0.962, -1.522, 13.588], [-10.12, -0.116, 13.686], [-7.875, -5.528, 13.715], [-2.677, -0.132, 13.679], [-6.762, -3.995, 14.844], [-4.476, -9.416, 14.813], [-9.028, 1.4, 14.86], [-2.323, -8.282, 14.833], [-6.876, 2.525, 14.834], [-4.609, -2.893, 14.799], [-9.576, -4.133, 14.966], [-4.365, 1.245, 14.926], [-2.123, -4.151, 14.926], [-10.611, -1.215, 15.43], [-8.373, -6.623, 15.469], [-3.161, -1.255, 15.421], [-8.106, -2.483, 15.55], [-5.834, -7.928, 15.519], [-10.388, 2.934, 15.53], [-3.726, -6.789, 15.482], [-8.272, 4.001, 15.491], [-5.975, -1.394, 15.489], [-10.078, -5.223, 16.729], [-4.863, 0.148, 16.696], [-2.618, -5.25, 16.678], [-11.732, -3.648, 16.874], [-6.562, 1.632, 16.838], [-4.308, -3.81, 16.806], [-8.14, -4.156, 17.66], [-2.84, 1.34, 17.706], [-10.409, 1.391, 17.745], [-6.367, -5.479, 17.657], [-1.084, 0.012, 17.779], [-8.683, 0.094, 17.591], [-9.648, -1.607, 18.596], [-7.433, -7.05, 18.771], [-2.237, -1.504, 18.86], [-11.734, -2.375, 18.872], [-6.579, 2.833, 18.906], [-4.326, -2.527, 18.788], [-4.785, -6.698, 19.007], [-9.228, 4.106, 19.087], [-6.952, -1.433, 18.721], [-5.955, -4.167, 19.288], [-3.556, -9.518, 19.421], [-8.102, 1.094, 19.386], [-8.325, -3.094, 19.584], [-6.001, -8.507, 19.662], [-10.678, 2.375, 19.782], [-10.486, -4.086, 19.298], [-5.296, 1.14, 19.319], [-3.131, -4.087, 19.507], [-4.719, -5.332, 20.756], [-11.667, -5.267, 20.644], [-6.59, -0.214, 20.391], [-1.469, -7.27, 21.108], [-9.45, -7.817, 21.171], [-4.952, -1.978, 20.988], [-9.247, -4.424, 22.625], [-7.958, -2.042, 22.628], [-6.641, 0.356, 22.83], [-8.14, -8.158, 22.587], [-6.845, -5.753, 22.608], [-5.554, -3.314, 22.47], [-4.097, -1.012, 22.553], [-5.788, -9.477, 22.646], [-4.456, -7.166, 22.68], [-3.025, -4.723, 22.687], [-1.722, -2.396, 22.67], [-3.436, -10.858, 22.736], [-2.034, -8.495, 22.549], [-10.398, -0.718, 22.512], [-9.082, 1.622, 22.649], [-10.602, -6.836, 22.508], [-11.146, -4.929, 24.388], [-9.819, -2.589, 24.439], [-8.586, -0.232, 24.425], [-7.182, 2.199, 24.479], [-8.732, -6.251, 24.453], [-7.365, -3.896, 24.419], [-6.044, -1.557, 24.459], [-4.699, 0.823, 24.457], [-6.348, -7.622, 24.43], [-4.989, -5.22, 24.403], [-3.635, -2.89, 24.445], [-2.346, -0.54, 24.451], [-3.87, -8.959, 24.45], [-2.56, -6.615, 24.458], [-1.185, -4.283, 24.452], [0.168, -1.907, 24.444], [-9.284, -4.414, 26.288], [-7.944, -2.051, 26.288], [-6.605, 0.312, 26.288], [-8.196, -8.128, 26.288], [-6.857, -5.764, 26.288], [-5.517, -3.401, 26.288], [-4.177, -1.038, 26.288], [-5.769, -9.478, 26.288], [-4.429, -7.115, 26.288], [-3.09, -4.752, 26.288], [-1.75, -2.388, 26.288], [-3.342, -10.828, 26.288], [-2.002, -8.465, 26.288], [-10.372, -0.7, 26.288], [-9.032, 1.663, 26.288], [-10.624, -6.777, 26.288], [-11.168, -4.92, 28.182], [-9.828, -2.557, 28.182], [-8.488, -0.194, 28.182], [-7.148, 2.169, 28.182], [-8.74, -6.271, 28.182], [-7.4, -3.908, 28.182], [-6.061, -1.544, 28.182], [-4.721, 0.819, 28.182], [-6.313, -7.621, 28.182], [-4.973, -5.258, 28.182], [-3.633, -2.895, 28.182], [-2.294, -0.532, 28.182], [-3.885, -8.972, 28.182], [-2.546, -6.608, 28.182], [-1.206, -4.245, 28.182], [0.134, -1.882, 28.182]]}, "notes_on_the_results": {"warnings": ["The ceramic's top, from which the height is taken, is at its highest O, and 0.40 Å above the bare face's. Of the atoms in its outer 1 Å, 3 of 3 O have risen by 0.22 to 0.40 Å, 1 of 4 Bi has risen by 0.19 Å and 1 of 4 Bi has sunk by 0.31 Å. The rest have kept their heights within 0.1 Å.", "Relaxed from where they part, the two sides would give 1.60 J/m². The work to part is less, since a side lies lower when it's relaxed as it was first made.", "The ceramic itself would cleave for less than the work of adhesion, at 0.96 J/m²."]}, "run_times": ["search of a film's placings with PET-MAD (184 atoms): 190 s on 16 vCPUs (Intel Xeon).", "r²SCAN+rVV10 relaxation of a slab (184 atoms): 726 s on 60 vCPUs (Intel Xeon).", "r²SCAN+rVV10 relaxation of a slab, 4 runs (64 to 120 atoms): 72 to 2,892 s each on 16 vCPUs (AMD EPYC).", "r²SCAN+rVV10 levels of a slab (184 atoms): 109 s on 60 vCPUs (AMD EPYC)."]}